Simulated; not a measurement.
{"formula": "Sr3Mg2Au3Sn", "space_group": "Amm2", "property": "Mössbauer parameters", "of": {"nucleus": "197Au"}, "method": {"name": "r²SCAN", "program": "dft", "known_error": "Those of linear gold(I) were 11 to 38% too small, and those of square-planar gold(III) up to 1.9 mm/s off, most of all where the measured one is near zero."}, "notes": ["Spin–orbit coupling is left out, which can move the gradients at and beside Au and Sn. In our tests it moved some heavy elements' by next to nothing, and Bi's in Bi₂Se₃ by over half.", "Where the asymmetry is near 1, the signs and Vzz's axis say little.", "The line was fitted to shifts from −1.47 to +2.45 mm/s, so one outside that range may be further off."], "values": {"sites": {"Au1": {"isomer_shift_mm_per_s": null, "quadrupole_splitting_mm_per_s": 1.16, "Vzz_1e21_V_per_m2": 9.58, "asymmetry": 0.94, "Vzz_axis": "along b"}, "Au2": {"isomer_shift_mm_per_s": null, "quadrupole_splitting_mm_per_s": 2.68, "Vzz_1e21_V_per_m2": 25.3, "asymmetry": 0.03, "Vzz_axis": "along a"}}}, "structure": {"cell": {"a": 4.386, "b": 13.622, "c": 7.953}, "sites": [["Sr", "2a", 0, 0, 0], ["Sr", "4d", 0, 0.1993, 0.3587], ["Mg", "4e", 0.5, 0.1181, 0.6881], ["Au", "2a", 0, 0, 0.5945], ["Au", "4e", 0.5, 0.1762, 0.0579], ["Sn", "2b", 0.5, 0, 0.3448]], "relaxed_in": "r²SCAN", "starting_structure": "a calculated one, made by putting other elements into a structure from the Materials Project or the Crystallography Open Database and relaxing it with the learned potential PET-OMat"}, "ground_state": {"method": "r²SCAN", "program": "dft", "energy_above_hull_meV_per_atom": 49, "magnetic_order": "none"}, "notes_on_the_results": {"notes": ["The parameters are for atoms at rest. Velocities are for the γ ray of 77.3 keV. The splitting has the sign of eQVzz, for the ground level's tabulated quadrupole moment Q of +547 mb (Stone, IAEA, INDC(NDS)-0833, 2021). A site's number counts its element's sites in the structure's order.", "At Au1 the isomer shift comes out as +5.23 mm/s.", "At Au2 the isomer shift comes out as +6.71 mm/s.", "By Löwdin's projections in the DFT code, Au1's d orbitals hold 9.72 electrons, and dxy + dx²−y² − (dxz + dyz)/2 − dz² is −0.03, with z along the axis of Vzz; Au2's d orbitals hold 9.72 electrons, and dxy + dx²−y² − (dxz + dyz)/2 − dz² is +0.02, with z along the axis of Vzz. These counts move charge from anions to cations, so they compare only between sites with like neighbours, and to about 0.03 electron. A positive imbalance makes Vzz more positive, but uneven p orbitals, which aren't counted, often outweigh it.", "The isomer shift is against a source in Pt, from the density at the nucleus by a straight line that is fitted to the measured shifts of 12 sites. It misses those by nearly a fifth of their range, so the shift isn't given as a value."]}, "run_times": {"this_property": ["r²SCAN single point with electric field gradients (9 atoms, 1,728 k-points): 3.6 min on 4 vCPUs (Intel Xeon).", "r²SCAN single point with electric field gradients on a coarser k-mesh as a check (9 atoms, 792 k-points): 87 s on 4 vCPUs (Intel Xeon).", "r²SCAN single point (9 atoms, 384 k-points): 61 s on 4 vCPUs (AMD EPYC).", "Together these used 24 vCPU-minutes."]}}